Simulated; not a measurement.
{"formula": "Ba2TiSi2O8", "space_group": "P4bm", "property": "core-level shift in X-ray photoemission", "of": {"line": "O 1s", "reference": "IrO₂, in space group 136"}, "method": {"name": "r²SCAN without spin–orbit coupling, with a core electron taken out of one atom in a supercell of 52 atoms, and the valence electrons relaxed (ΔSCF). Our own script subtracts the reference crystal's result", "program": "VASP 6.6.1, with our DFT code and pydefect 0.10.1 for a charged supercell's images", "known_error": "In our tests on 16 lines of oxides with a gap, 11 shifts were 0.4 to 1.5 eV above the measured ones, by 1.1 on average, and the others, which were Ti's and those of the narrow-gap Bi₂O₂Se, were up to 0.8 below them."}, "notes": ["The hole leaves the supercell charged. The screening part includes a correction of +0.72 eV for its periodic images, with the electrons' permittivity of 3.1 to 3.2 that our DFT code gives in r²SCAN.", "Counted from the valence band's top, as the known error's measurements of such crystals are too, a shift tells as much of that top as of the atom's charge. Counted from the Fermi level, as most spectra are, the line would lie higher by up to that top's real distance from the conduction band. The top is r²SCAN's, whose error differs between kinds of state, so a small shift between two crystals with unlike tops may be the functional's.", "The sites of O are numbered as the structure lists them, and a value without a site is the mean over its atoms.", "A positive shift is a higher binding energy than the reference's. The initial-state part is from the level's depth in the ground state, and the screening part is positive where the hole is screened less well than in the reference. Satellites, vibrations and surfaces are left out.", "The level's depth is from the crystal's own cell, and the screening part from two runs of the supercell with the same settings, with the hole and without. There the hole's atom is a species of its own, and the others may have softer PAW files.", "The reference was calculated at its measured structure.", "The remaining notes are on the crystal's structure and ground state.", "In a wide-gap oxide of Ti, V, Nb, Ta, Mo or W, the gap in r²SCAN is typically 0 to 15% below the measured edge of absorption, by our tests."], "structure": {"cell": {"a": 8.552, "c": 5.214}, "sites": [["Ba", "4c", 0.1731, 0.6731, 0], ["Ti", "2a", 0, 0, 0.4596], ["Si", "4c", 0.3719, 0.8719, 0.4831], ["O", "2a", 0, 0, 0.7833], ["O", "2b", 0.5, 0, 0.3673], ["O", "4c", 0.3736, 0.8736, 0.7884], ["O", "8d", 0.0772, 0.2073, 0.3518]], "relaxed_in": "r²SCAN", "starting_structure": "a measured one from the Crystallography Open Database"}, "values": {"binding_energy_from_the_valence_band_top_eV": 528.37, "binding_energy_shift_eV": -1.63, "initial_state_part_eV": -3.93, "screening_part_eV": 2.29, "binding_energy_from_the_valence_band_top_by_site_eV": {"O1": 527.73, "O2": 529.7, "O3": 527.9, "O4": 528.42}, "binding_energy_shift_by_site_eV": {"O1": -2.27, "O2": -0.3, "O3": -2.1, "O4": -1.58}, "initial_state_part_by_site_eV": {"O1": -3.88, "O2": -3.04, "O3": -4.51, "O4": -3.87}, "screening_part_by_site_eV": {"O1": 1.6, "O2": 2.73, "O3": 2.41, "O4": 2.3}, "counted_from": "the valence band's top", "reference_counted_from": "the Fermi level"}, "ground_state": {"method": "r²SCAN", "program": "our DFT code", "energy_above_hull_meV_per_atom": 0, "magnetic_order": "none"}, "run_times": {"this_property": ["Our DFT code, r²SCAN DFPT permittivity and Born charges with their ground state (26 atoms, 24 k-points, further k-points of its own for the field's response): 20 s on 16 vCPUs (AMD EPYC).", "pydefect, image-charge correction: 2 s on 4 vCPUs (Intel Xeon).", "Its runs, timed or not, include those on its reference."]}}